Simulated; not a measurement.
{"formula": "C26H34N4O6S2", "space_group": "P-1", "property": "refractive index and optical absorption", "method": {"name": "r²SCAN+rVV10 by independent particles, moved to HSE06's gap, without excitons, local fields, phonons or spin–orbit coupling", "program": "dft", "known_error": "In our tests on three crystals of molecules or rare-gas atoms the refractive index was 6 to 9% too high, partly because their relaxed cells are denser than the measured ones."}, "notes": ["Local fields, which are strong in a molecule or a molecular ion, would lower the index most along its bonds, and can halve the birefringence, though they hardly changed a carbonate's.", "The onsets rest on HSE06's gap, which is too narrow in such crystals, and leave out excitons, which lower a real edge and so take back much of that error, or reverse it. In our two tests, that gap lay 0.3 and 0.4 eV above the measured edge of absorption.", "Coordinates of k are in the reciprocal axes of the conventional cell.", "The remaining notes are on the crystal's structure and ground state.", "In a crystal of molecules, the gap in r²SCAN+rVV10 was typically 35 to 45% narrower than by G₀W₀ in our tests."], "structure": {"cell": {"a": 7.159, "b": 10.482, "c": 10.336, "alpha": 108.04, "beta": 103.17, "gamma": 108.34}, "sites": [["C", "2i", 0.0066, 0.0329, 0.3527], ["C", "2i", 0.0127, 0.4314, 0.8186], ["C", "2i", 0.0603, 0.7462, 0.5645], ["C", "2i", 0.052, 0.6959, 0.9006], ["C", "2i", 0.0639, 0.954, 0.998], ["C", "2i", 0.0703, 0.2088, 0.099], ["C", "2i", 0.0868, 0.4658, 0.1985], ["C", "2i", 0.1311, 0.8958, 0.6443], ["C", "2i", 0.1548, 0.3352, 0.5172], ["C", "2i", 0.2205, 0.1164, 0.4341], ["C", "2i", 0.2943, 0.1627, 0.7945], ["C", "2i", 0.2946, 0.2673, 0.5169], ["C", "2i", 0.4252, 0.568, 0.6911], ["H", "2i", 0.0269, 0.7737, 0.2597], ["H", "2i", 0.1192, 0.7076, 0.0122], ["H", "2i", 0.1331, 0.484, 0.3137], ["H", "2i", 0.1428, 0.2221, 0.2105], ["H", "2i", 0.1404, 0.9675, 0.1091], ["H", "2i", 0.1641, 0.6903, 0.5604], ["H", "2i", 0.1851, 0.7356, 0.8662], ["H", "2i", 0.1914, 0.9957, 0.9596], ["H", "2i", 0.1997, 0.2486, 0.0614], ["H", "2i", 0.2334, 0.5024, 0.1773], ["H", "2i", 0.3288, 0.0636, 0.4347], ["H", "2i", 0.3553, 0.374, 0.9045], ["H", "2i", 0.4608, 0.3299, 0.5824], ["H", "2i", 0.4226, 0.6643, 0.0572], ["H", "2i", 0.439, 0.6798, 0.7439], ["H", "2i", 0.4655, 0.5271, 0.774], ["H", "2i", 0.4666, 0.4302, 0.3685], ["O", "2i", 0.1078, 0.7079, 0.2665], ["O", "2i", 0.1909, 0.4749, 0.9073], ["O", "2i", 0.212, 0.4819, 0.5957], ["N", "2i", 0.0899, 0.117, 0.7334], ["N", "2i", 0.4256, 0.3031, 0.8807], ["S", "2i", 0.3891, 0.0247, 0.7514]], "relaxed_in": "r²SCAN+rVV10", "starting_structure": "a measured one from the Crystallography Open Database"}, "values": {"refractive_index_at_long_wavelengths": 1.75, "electronic_permittivity": 3.06, "refractive_index_at_589_nm": 1.8, "refractive_index_at_589_nm_by_polarisation": {"at 11° from c": 1.54, "at 31° from a": 1.82, "at 59° from b": 2.0}, "birefringence_at_long_wavelengths": 0.402, "birefringence_at_589_nm": 0.466, "abbe_number": 21, "onset_of_direct_absorption_at_1_per_μm_eV": 4.27, "onset_above_band_gap_eV": 0.01, "onset_of_direct_absorption_at_10_per_μm_eV": 4.31, "direct_absorption_at_589_nm_per_μm": 0, "efficiency_of_an_ideal_solar_cell_0.5_μm_thick_by_direct_absorption_percent": 0.0}, "ground_state": {"method": "r²SCAN+rVV10", "program": "dft", "energy_above_hull_meV_per_atom": 153, "magnetic_order": "none"}, "notes_on_the_results": {"notes": ["Every transition is moved up by 0.77 eV, which makes the least direct gap 4.27 eV, as in HSE06. That is also its band gap, to within 0.02 eV.", "The transition across r²SCAN+rVV10's least direct gap, at the zone-boundary point k = (−0.5, 0.5, 0.5), is allowed: its Kane energy 2|p|²/m is 1.62 eV, as a mean over polarisations.", "Some polarisation reaches 1 per μm at 4.27 eV, and at 5.00 eV all of them do, a spread of 0.73 eV. The first polarisation lies at 53° from b and the last at 33° from c, 84° apart.", "Up to 11 eV, the mean ε₂, smoothed by 0.1 eV, has 5 peaks, of which the lowest in energy and the most prominent are 3.5 at 4.5 eV, 2.9 at 5.4 eV, 2.1 at 6.7 eV and 1.8 at 8.1 eV."]}, "run_times": {"this_property": ["HSE06 single point with band energies (72 atoms, 12 k-points, bands at 8 k-points): 22 s on 32 vCPUs (AMD EPYC).", "r²SCAN+rVV10 single point with independent-particle optics (72 atoms, 36 k-points, 268 bands, k·p interpolation between the k-points): 53 s on 16 vCPUs (AMD EPYC).", "r²SCAN+rVV10 single point with independent-particle optics (72 atoms, 36 k-points, 1 k-point for the optics, 98 empty bands): 30 s on 16 vCPUs (AMD EPYC).", "Together these used 34 vCPU-minutes."]}}